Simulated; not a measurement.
{"formula": "Li2NiRh2O6", "space_group": "C2/m", "property": "electric field gradients and quadrupole couplings", "method": {"name": "r²SCAN+U (U = 2.4 eV on Ni)", "program": "our DFT code", "known_error": "In our tests on 74 crystals, none a known magnet or with a U, 83 quadrupole couplings lay typically 10% from the measured ones, but small ones can be far off, and in four salts with nearly degenerate d orbitals Fe's Mössbauer splittings were mostly 1.6 to 3 times too large."}, "notes": ["The gradients are for atoms at rest. Vzz is the tensor's principal value of largest size. A coupling is the size of eQVzz/h, for the isotope's tabulated quadrupole moment Q (Stone, IAEA, INDC(NDS)-0833, 2021). A site's number counts its element's sites in the structure's order.", "The gradient at Ni is less sure than the known error says. In our repeats of gradients over 0.3 × 10²¹ V/m² that passed our other checks, our DFT code's and VASP's sizes differed by over a quarter at 17 of 48 sites of Ni and 12 of 44 of Ir, against 4% of all others.", "The gradients are those of the magnetic state, whose order, uneven filling of the orbitals or slight distortion can give a site a gradient or an asymmetry that the structure's symmetry forbids. Where it makes a site's atoms differ, the largest is given. An NQR line leaves out the hyperfine field of that order, which would split it.", "The remaining notes are on the crystal's structure and ground state.", "r²SCAN+U can choose the wrong magnetic order, or give one to a crystal that really has none."], "caution": "Some of these results are doubtful; see the notes after them.", "structure": {"cell": {"a": 5.179, "b": 8.845, "c": 5.07, "beta": 109.11}, "sites": [["Li", "4g", 0, 0.1666, 0], ["Ni", "2c", 0, 0, 0.5], ["Rh", "4h", 0, 0.339, 0.5], ["O", "4i", 0.2401, 0, 0.2763], ["O", "8j", 0.2321, 0.176, 0.7189]], "relaxed_in": "r²SCAN+U (U = 2.4 eV on Ni)", "starting_structure": "a calculated one from the Alexandria database"}, "values": {"sites": {"Li": {"Vzz_1e21_V_per_m2": 0.06, "asymmetry": 0.03, "Vzz_axis": "at 52° to its shortest bond (to O)", "isotope": "7Li", "quadrupole_coupling_size_MHz": 0.059, "highest_NQR_line_MHz": 0.029}, "Ni": {"Vzz_1e21_V_per_m2": 0.61, "asymmetry": 0.07, "isotope": "61Ni", "quadrupole_coupling_size_MHz": 2.39, "highest_NQR_line_MHz": 1.2}, "Rh": {"Vzz_1e21_V_per_m2": -5.9, "asymmetry": 0.8}, "O1": {"Vzz_1e21_V_per_m2": -1.98, "asymmetry": 0.39, "isotope": "17O", "quadrupole_coupling_size_MHz": 1.22, "highest_NQR_line_MHz": 0.357}, "O2": {"Vzz_1e21_V_per_m2": -5.1, "asymmetry": 0.99, "isotope": "17O", "quadrupole_coupling_size_MHz": 3.15, "highest_NQR_line_MHz": 0.836}}}, "ground_state": {"method": "r²SCAN+U", "program": "our DFT code", "energy_above_hull_meV_per_atom": 60, "magnetic_order": "ferrimagnetic", "kind_of_order_is_decided_in_this_method": false}, "notes_on_the_results": {"notes": ["At Ni, Rh, O1 and O2, a coarser mesh of k-points may change the gradient by up to a quarter, or by 0.04 × 10²¹ V/m² where it is small.", "Where the asymmetry is near 1, Vzz's sign and axis say little.", "The remaining notes are on the crystal's structure and ground state.", "Against the structure on which the magnetic orders were first compared, the lowest one's relaxation shifts atoms by up to 0.09 Å.", "The electrons with a U may settle in several states, and this is the lowest that a search found in this cell.", "The crystal comes out as a metal with its U, which suits insulators: a U favours moments, and an order of charges or orbitals that would open a gap can be missed.", "The ground state leaves out spin–orbit coupling, which is strong on Rh, and can change or remove the moments, and with them the order and any gap."]}, "run_times": {"this_property": ["Our DFT code, r²SCAN+U single point with electric field gradients, 2 runs (11 atoms, spin-polarised): 56 s (864 k-points) and 99 s (1,728 k-points) on 16 vCPUs (Intel Xeon)."]}}